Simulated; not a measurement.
{"formula": "Fe3Se4", "space_group": "C2/m", "property": "orbital make-up of the electronic states", "method": {"name": "r²SCAN, with Löwdin's projections of the states", "program": "our DFT code", "known_error": "In our tests on 61 crystals, our DFT code and VASP agreed within 0.05 eV on a centre and 1 point on a share nine times in ten, but another choice of orbitals often changes a share by 10 to 60% of itself, and typically moves a centre by 0.1 eV, or by 0.3 for an early metal's d and 0.7 for a metal's p."}, "notes": ["Our DFT code projects the states on free atoms' orbitals, made orthogonal by Löwdin's method, and our own script averages over energy, so counts and shares are approximate.", "A shell's centre is the mean energy of the middle 80% of its filled states, over all its element's atoms, and its marks are the means around their 10% and 90% points. Its count includes its share of the bonds, so a formally empty shell has one too.", "Energies are from the Fermi level, and states are counted down to −12 eV, or −17 for Se 4p. A shell may have gaps between its marks, so its centre is a mean and needn't be a level. Weight in a distant band can pull a mark far out, and the centre too.", "Densities of states are of both spins, and are converged to about 5%, except beside narrow peaks and in dips. Those at the Fermi level are averaged over about 0.1 eV, so beside a steep edge they take in its tail.", "The rest of the states lies in shells that aren't named, such as most elements' outer s, or in no orbital, as between the atoms. Most metals' empty p shells aren't projected on, so their neighbours' counts and shares take in part of that weight.", "These states are calculated without spin–orbit coupling, which would split Se 4p.", "The remaining notes are on the crystal's structure and ground state.", "A real form can lie above another if it is made at high pressure or temperature. DFT can also misrank two forms, as r²SCAN puts rutile above anatase, and hcp Co above bcc.", "Without a U, r²SCAN can turn an insulating sulfide or selenide with moments into a metal, as r²SCAN did GaV₄S₈ in our tests, though most such metals had no gap in HSE06 either.", "r²SCAN can give a metal moments that are too large, or that the real one lacks, and can choose the wrong order."], "caution": "The crystal's structure or ground state is in some doubt; see the notes after the results.", "structure": {"cell": {"a": 15.115, "b": 3.329, "c": 7.09, "beta": 127.7}, "sites": [["Fe", "2a", 0, 0, 0], ["Fe", "4i", 0.2359, 0, 0.3343], ["Se", "4i", 0.1156, 0, 0.4638], ["Se", "4i", 0.3733, 0, -0.0035]], "relaxed_in": "r²SCAN", "starting_structure": "a measured one from the Crystallography Open Database"}, "values": {"filled_shells": {"Fe 3d": {"electrons_per_atom": 6.5, "centre_eV": -3.26, "lower_mark_eV": -5.1, "upper_mark_eV": -0.7}, "Se 4p": {"electrons_per_atom": 4.6, "centre_eV": -3.47, "lower_mark_eV": -5.8, "upper_mark_eV": -1.0}}, "states_at_the_fermi_level_per_eV_per_atom": 0.43, "mean_states_per_eV_per_atom_in_ranges_from_the_fermi_level": {"−1.5 to 0 eV": 0.67, "−0.3 to 0 eV": 0.58, "0 to 0.3 eV": 0.4, "0 to 1.5 eV": 0.7}, "shares_at_the_fermi_level_percent": {"Fe 3d": 56, "Se 4p": 39, "the rest": 5}, "states_at_the_fermi_level_per_eV_per_atom_of_its_element": {"Fe 3d": 0.56, "Se 4p": 0.3}}, "ground_state": {"method": "r²SCAN", "program": "our DFT code", "energy_above_hull_meV_per_atom": 85, "magnetic_order": "antiferromagnetic", "kind_of_order_is_decided_in_this_method": false}, "notes_on_the_results": {"notes": ["Within 1.5 eV of the Fermi level the density of states, per eV and atom and averaged over about 0.1 eV, is highest (1.39) at +1.05 eV. Within 1.5 eV of the Fermi level it is lowest (0.39) at +0.10 eV.", "The remaining notes are on the crystal's structure and ground state.", "The crystal's relaxation moved far from the starting structure.", "Its volume ends 14% larger and its cell's a ends 19% longer than in the measured structure from which it began, which is beyond the usual error.", "Another structure of this formula, one built by analogy with a form of Co₃Se₄, in space group Fd-3m, lies 28 meV per atom below the crystal.", "Another structure of this formula, a measured one (COD 1527086) in space group C2/m too but with its atoms arranged differently, lies 11 meV per atom above the crystal.", "The magnetic order is undecided, since the lowest states are too close to rank with confidence."]}, "run_times": {"this_property": ["Our DFT code, r²SCAN single point with density of states (14 atoms, 11×11×11 k-mesh, 20×20×20 k-mesh for the density of states, spin-polarised): 6.8 min on 16 vCPUs (AMD EPYC)."]}}